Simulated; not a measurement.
{"formula": "CuHg2GaTe4", "space_group": "I-42m", "property": "surface energy and work function", "of": {"face": "(1 0 1)", "termination": "half a plane of Cu, with Te at 0.74 Å beneath it as cut"}, "method": {"name": "r²SCAN+rVV10 on a slab", "program": "dft", "known_error": "In our r²SCAN tests, work functions were 0.2 eV too low on average and up to 0.7 (37 faces of 16 crystals), and five elements' mean surface energies within 21% of measurement; compounds' are untested."}, "notes": ["The surface stress is rough: in our test on one face of a metal, it went from 0.8 to 1.9 N/m with the mesh and the thickness.", "The cut leaves half of one plane on each side, and a face that ends in a whole plane can have very different values.", "The cut breaks 4.6 Cu–Te (2.58 Å) and 4.6 Hg–Te (2.81 Å) bonds per nm², for the two new faces together.", "The slab is bare and stoichiometric. A learned potential (PET-OMat) chose its cut and starting positions, from which r²SCAN+rVV10 relaxed it. A reconstruction may have been missed, and no other thickness was tried.", "The values leave out spin–orbit coupling.", "The remaining notes are on the crystal's structure and ground state.", "r²SCAN+rVV10 puts Cu's and Ag's filled d levels too high, so such a compound's gap is typically 0.6 to 1.1 eV too narrow, and can close."], "caution": "Some of these results are doubtful; see the notes after them.", "structure": {"cell": {"a": 6.214, "c": 12.686}, "sites": [["Cu", "2a", 0, 0, 0], ["Hg", "4d", 0, 0.5, 0.25], ["Ga", "2b", 0, 0, 0.5], ["Te", "8i", 0.245, 0.245, 0.1117]], "relaxed_in": "r²SCAN+rVV10", "starting_structure": "a calculated one, made by putting other elements into a structure from the Materials Project or the Crystallography Open Database and relaxing it with the learned potential PET-OMat", "slab": {"atoms": 48, "thickness_A": 16.7, "surface_cell": {"a": 6.21, "b": 14.13, "gamma": 90.0}}}, "values": {"surface_energy_J_per_m2": 0.39, "work_function_eV": null, "tensile_surface_stress_averaged_over_directions_N_per_m": 0.0, "outer_atoms_move_out_from_slab_middle_A": {"Cu": -1.21}}, "ground_state": {"method": "r²SCAN+rVV10", "program": "dft", "energy_above_hull_meV_per_atom": 13, "magnetic_order": "none"}, "notes_on_the_results": {"notes": ["The crystal has next to no gap, but the slab has one of 0.79 eV, and its Fermi level is taken at the middle of that. So its levels are unreliable, and aren't given as values.", "Relaxing moves Cu atoms by up to 1.3 Å, so the values are of a face that has rearranged, and may no longer end as it was cut.", "The atoms of so soft a crystal can stay where the learned potential left them, with forces under the limit, so the outer atoms' moves are unsure.", "The remaining notes are on the crystal's structure and ground state.", "Another structure of this formula, one from Alexandria in space group I-4, lies 13 meV per atom below the crystal."]}, "run_times": {"this_property": ["The learned potential PET-OMat, first guess at the structure, which DFT may not use (8 atoms): 11 s on 4 vCPUs (AMD EPYC).", "The learned potential PET-OMat, screening and relaxations of candidate slabs, 3 runs (at most 112 atoms): from 35 s (1 face) to 4.3 min (13 faces) on 16 vCPUs, summing to 5.7 min.", "r²SCAN+rVV10 relaxation in a fixed cell, 4 runs (cell with vacuum): from 38 s (16 atoms, 36 k-points, 6 steps) to 3.8 min (48 atoms, 18 k-points, 7 steps) on 16 vCPUs (AMD EPYC), summing to 7.3 min.", "r²SCAN+rVV10 single point, 7 runs: from 24 s (16 atoms, 81 k-points, cell with vacuum) to 2.5 min (48 atoms, 36 k-points, cell with vacuum) on 16 vCPUs (AMD EPYC), summing to 8.4 min.", "r²SCAN+rVV10 single point with band energies, 4 runs (cell with vacuum): from 31 s (16 atoms, 81 k-points, bands at 16 k-points) to 3.5 min (48 atoms, 36 k-points, bands at 14 k-points) on 16 vCPUs (AMD EPYC), summing to 7.7 min.", "Together these used 7.8 vCPU-hours.", "These runs were for 4 cuts of its faces together."]}}